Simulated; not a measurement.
{"formula": "Ti3O", "space_group": "P-31c", "property": "a calculation that gave no result", "of": {"calculation": "a core-hole calculation", "settings": {"element": "Ti", "functional": "hse06"}}, "method": {"name": "a core-hole calculation in HSE06, for the crystal as relaxed in r²SCAN", "program": "dft"}, "notes": ["The remaining notes are on the crystal's structure and ground state.", "A real form can lie above another if it is made at high pressure or temperature. DFT can also misrank two forms, as r²SCAN puts rutile above anatase, and hcp Co above bcc."], "caution": "The crystal's structure or ground state is in some doubt; see the notes after the results.", "structure": {"cell": {"a": 5.133, "c": 9.467}, "sites": [["Ti", "12i", -0.0066, 0.3273, 0.6174], ["O", "2a", 0, 0, 0.25], ["O", "2c", "1/3", "2/3", 0.25]], "relaxed_in": "r²SCAN", "starting_structure": "a measured one from the Crystallography Open Database"}, "ground_state": {"method": "r²SCAN", "program": "dft", "energy_above_hull_meV_per_atom": 6, "magnetic_order": "none"}, "notes_on_the_results": {"notes": ["The DFT code gave no binding energy, since with the hole the supercell's moments or occupations changed by more than it allows for a hole.", "The remaining notes are on the crystal's structure and ground state.", "The crystal lies 6 meV per atom above another structure of this formula, one from our own calculations in space group Cmmm."]}, "run_times": {"this_calculation": ["HSE06 single point (16 atoms, 144 k-points): 2.1 min on 16 vCPUs (AMD EPYC).", "HSE06 ΔSCF core-level binding energy from a ground state and a spin-polarised core-hole run, with its final state rejected (48 atoms, 48 k-points): 2.9 h on 32 vCPUs (Intel Xeon).", "Together these used 93 vCPU-hours."]}}